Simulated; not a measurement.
{"formula": "Cu2In2TeS3", "space_group": "C2", "property": "point defect", "of": {"defect": "In vacancy"}, "method": {"name": "r²SCAN supercell at one k-point, searched from several starting structures in PBEsol, corrected for its size, and set against HSE06's band edges", "program": "VASP 6.6.1, with our DFT code for the band edges and the permittivity, and pydefect 0.10.1 for the correction"}, "notes": ["Charges from +1 to −3 were calculated, in a supercell of 48 atoms whose images lie 10.7 Å apart. There, at one mean-value k-point, away from Γ, VASP relaxed 35 defect structures with PBEsol, and then, with r²SCAN, the best at each charge that the defect held. A relaxation stops, often at its first step in the second functional, once it is predicted to gain under 4 meV more in the first or 8 meV in the second, and that gain is counted. One that runs out of steps may have up to 50 meV left. The size correction (after Kumagai and Oba) uses a static permittivity of 11.4 to 12.5 by axis, from our DFT code's perturbation theory with r²SCAN. That functional gives this crystal a direct gap of only 0.34 eV, so the permittivity is a rough one, from a coarse k-mesh that avoids the points of high symmetry.", "At a charge of −1 or above, the vacancy's holes can bond the anions around it in many ways. So further starting structures brought those anions together, or moved one towards the empty site. The most promising new structures, if any, were also relaxed in r²SCAN, and count where it finds them clearly lower. A still lower one isn't ruled out.", "The remaining notes are on the crystal's structure and ground state.", "r²SCAN puts Cu's and Ag's filled d levels too high, so such a compound's gap is typically 0.6 to 1.1 eV too narrow, and can close."], "caution": "Some of these results are doubtful; see the notes after them.", "structure": {"cell": {"a": 12.778, "b": 5.715, "c": 5.678, "beta": 116.22}, "sites": [["Cu", "4c", 0.1382, 0, 0.415], ["In", "4c", 0.1297, 0.4597, 0.8648], ["Te", "2a", 0, 0.7695, 0], ["S", "2b", 0, 0.1974, 0.5], ["S", "4c", 0.2498, 0.7282, 0.7255]], "relaxed_in": "r²SCAN", "starting_structure": "a calculated one from the Open Quantum Materials Database"}, "values": {"host_band_gap_eV": 1.04, "stable_charges": null, "transition_levels": [{"charges": "0/-1", "above_valence_band_eV": null, "below_conduction_band_eV": null}, {"charges": "-1/-3", "above_valence_band_eV": null, "below_conduction_band_eV": null}], "formation_energy_with_fermi_level_at_valence_band_top_eV": {"+1": 2.74, "0": null, "-1": null, "-3": null}, "formation_energy_with_fermi_level_in_mid_gap_eV": null, "growth_for_these_energies": {"favours_the_defect": "most", "chemical_potentials_from_elements_at_0_K_eV": {"In": -1.28}, "in_equilibrium_with": ["the phases into which the crystal would decompose, in its place", "elemental Te", "solid CuInTe₂ from the Materials Project", "solid CuTe from our own calculations"]}, "opposite_growth": {"chemical_potentials_from_elements_at_0_K_eV": {"In": -0.45}, "in_equilibrium_with": ["the phases into which the crystal would decompose, in its place", "elemental Cu", "solid CuInTe₂ from the Materials Project", "solid InTe (structure by analogy)"], "adds_to_formation_energy_eV": 0.83}}, "ground_state": {"method": "r²SCAN", "program": "our DFT code", "energy_above_hull_meV_per_atom": 29, "magnetic_order": "none"}, "notes_on_the_results": {"notes": ["Aligned by the mean electrostatic potential, HSE06's valence-band top lies 0.59 eV below r²SCAN's, and its conduction-band bottom 0.11 eV above r²SCAN's, whose gap is 0.35 eV with the supercell's settings. These values leave out spin–orbit coupling, which narrows the ground state's gap by 0.02 eV. Unless it is said below, a deep level stays put while those edges move, so its depth changes by that edge's shift.", "The level (0/−1) isn't settled, and came out shallow: a hydrogen-like model with a calculated band mass of 0.48 free-electron masses binds it by roughly 0.045 eV. It isn't known whether the defect can turn positive.", "At a charge of −3, its 3 nearest S (at first 2.50 to 2.53 Å away) move about 0.05 Å inwards, and its nearest Te (at first 2.76 Å away) moves about 0.4 Å inwards. At a charge of −1, its 3 nearest S (at first 2.50 to 2.53 Å away) move by up to 0.5 Å inwards, and its nearest Te (at first 2.76 Å away) moves about 0.8 Å inwards, and one S and one Te have formed a bond of 2.58 Å.", "At a charge of +1 it or the atoms near it can rearrange, but the best such structure that was found seems to miss being stable by 0.34 eV (which isn't settled) where it comes nearest: one S atom nearby moves 3.1 Å, into the empty site, and then has 1 S at 2.12 Å and 1 Te at 2.60 Å.", "These energies put the crystal 29 meV per atom above its competing phases of other formulas, which is within the functional's error, so it is taken as level with them, which narrows the chemical potentials' range or fixes them.", "This method gives each carrier all of its band edge's move from r²SCAN to HSE06, or none of it, though a carrier may really take a part. Carriers that several atoms near the defect share are given none, which may leave the calculated state too low at a charge of −1. Carriers in a wide orbital are given all of it, which raises the calculated state by 0.6 eV at a charge of −2, and may be too much. So the energy at a charge of −1 or −2 turns on that, and isn't settled. That leaves the list of stable charges, the formation energy in mid-gap and the levels (0/−1) and (−1/−3) unsettled.", "With the Fermi level at the conduction-band bottom, Cu on In's site and a distant vacancy of Cu together seem to cost less, so there this vacancy may turn into such a pair.", "The size correction reaches 2.3 eV, so the energy at a charge of −3 is less sure. Only the nearest neighbours are listed, so longer bonds may be left out.", "Separate calculations, on this crystal or similar ones, suggest that, at a charge of −2 or −3, the vacancy may have a lower structure than this search found, in which an atom of another element has left its own site for the empty one. So the values that this is estimated to change most aren't given, and others may be off by some tenths of an eV. The other values and notes are for the structures that were found, which may persist behind a barrier that wasn't calculated."], "on_the_method": {"known_error": "This sort of defect wasn't checked systematically, but donors' levels deeper than 0.1 eV were 0.4 eV from measured ones on average, and anion vacancies' 0.6 eV; formation energies were 0.5 eV off for Schottky and Frenkel pairs, nearly all in halides, and a like calculation of neutral oxygen vacancies was 0.8 eV off."}}, "run_times": {"this_property": ["Our DFT code, r²SCAN single point (8 atoms, 48 k-points): 7 s on 4 vCPUs (Intel Xeon 6975P-C).", "Our DFT code, HSE06 single point (8 atoms, 75 k-points): 71 s on 16 vCPUs (AMD EPYC).", "Our DFT code, r²SCAN single point with band energies (8 atoms, 5×5×5 k-mesh, bands at 4 k-points): 12 s on 4 vCPUs (AMD EPYC).", "Our DFT code, r²SCAN DFPT permittivity and Born charges with their ground state (8 atoms, 48 k-points): 5.6 min on 4 vCPUs (Intel Xeon 6975P-C).", "Our DFT code, r²SCAN DFPT Γ-point phonons with their ground state (8 atoms, 48 k-points): 58 min on 4 vCPUs (Intel Xeon 6975P-C).", "pydefect, finite-size charge corrections, 40 runs: 2 to 4 s each on 4 vCPUs, summing to 95 s.", "Its runs, timed or not, include those on the perfect crystal, and any on an element, but not those behind its hull of competing phases."]}}